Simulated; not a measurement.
{"formula": "Ti2Bi", "space_group": "I4/mmm", "property": "a calculation that gave no result", "of": {"calculation": "a slab", "settings": {"faces": 3, "most_electrons": 2100, "hybrid_electrons": 1200, "states": true, "thickness": 12, "hybrid": false}, "face": "(1 0 3)", "cut": "1 of 2"}, "method": {"name": "a slab, for the crystal as relaxed in r²SCAN", "program": "dft"}, "notes": ["Those differ slightly, which adds to the error of any difference between the runs, and can by itself fail a check.", "The remaining notes are on the crystal's structure and ground state.", "r²SCAN can give a metal moments that are too large, or that the real one lacks, and can choose the wrong order."], "structure": {"cell": {"a": 4.329, "c": 13.799}, "sites": [["Ti", "4c", 0, 0.5, 0], ["Ti", "4e", 0, 0, 0.1312], ["Bi", "4e", 0, 0, 0.3505]], "relaxed_in": "r²SCAN", "starting_structure": "a calculated one from the Materials Project"}, "ground_state": {"method": "r²SCAN", "program": "dft", "energy_above_hull_meV_per_atom": 0, "magnetic_order": "antiferromagnetic"}, "notes_on_the_results": {"notes": ["The slab of (1 0 3) gave no values. A run needed more time or memory than it was given."]}, "run_times": {"this_calculation": ["The learned potential PET-OMat, first guess at the structure, which DFT may not use (12 atoms): 9 s on 4 vCPUs (Intel Xeon).", "The learned potential PET-OMat, screening and relaxations of candidate slabs, 3 runs (at most 96 atoms): from 97 s (1 face) to 4.2 min (12 faces) on 16 vCPUs, summing to 8.0 min.", "r²SCAN relaxation in a fixed cell, 2 runs (spin-polarised, cell with vacuum): 66 s (24 atoms, 36 k-points, 5 steps) and 8.9 min (36 atoms, 25 k-points, 9 steps) on 16 vCPUs (AMD EPYC).", "r²SCAN single point, 4 runs (spin-polarised): from 56 s (24 atoms, 81 k-points, cell with vacuum) to 6.1 min (36 atoms, 56 k-points, cell with vacuum) on 16 vCPUs (AMD EPYC), summing to 10 min.", "r²SCAN relaxation in a fixed cell (36 atoms, 25 k-points, spin-polarised, cell with vacuum, 12 steps): 88 min on 16 vCPUs (AMD EPYC).", "r²SCAN relaxation in a fixed cell (36 atoms, 25 k-points, spin-polarised, cell with vacuum, 10 steps): 3.0 h on 32 vCPUs (AMD EPYC).", "r²SCAN single point (36 atoms, 56 k-points, spin-polarised, cell with vacuum): 34 min on 16 vCPUs (AMD EPYC).", "r²SCAN relaxation in a fixed cell, with its SCF unconverged, 3 runs (spin-polarised, cell with vacuum): from 57 min (36 atoms, 25 k-points, 3 steps) to 2.8 h (48 atoms, 20 k-points) on 16 vCPUs (AMD EPYC), summing to 5.1 h.", "r²SCAN single point, 2 runs (spin-polarised): 4.5 min (36 atoms, 56 k-points, cell with vacuum) and 9.4 min (24 atoms, 504 k-points) on 16 vCPUs (AMD EPYC).", "r²SCAN single point (96 atoms, 24 k-points, spin-polarised, cell with vacuum): 14 min on 32 vCPUs (Intel Xeon).", "r²SCAN relaxation in a fixed cell, out of memory (48 atoms, 20 k-points, spin-polarised, cell with vacuum): 4 s on 32 vCPUs (AMD EPYC).", "r²SCAN relaxation in a fixed cell (96 atoms, 12 k-points, spin-polarised, cell with vacuum, 9 steps): 20 min on 32 vCPUs (AMD EPYC).", "Together these used 238 vCPU-hours."]}}